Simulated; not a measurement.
{"formula": "Rb3Ca2Cl2F5", "space_group": "I4/mmm", "property": "band gap", "method": {"name": "HSE06, without phonons or spin–orbit coupling, but for the values that name the coupling", "program": "dft"}, "structure": {"cell": {"a": 4.509, "c": 25.403}, "sites": [["Rb", "2a", 0, 0, 0], ["Rb", "4e", 0, 0, 0.1738], ["Ca", "4e", 0, 0, 0.4133], ["Cl", "4e", 0, 0, 0.3048], ["F", "2b", 0, 0, 0.5], ["F", "8g", 0, 0.5, 0.0855]], "relaxed_in": "r²SCAN", "starting_structure": "a calculated one from the Alexandria database"}, "values": {"band_gap_eV": 6.94, "gap_type": "direct", "valence_top_at": "Γ", "conduction_bottom_at": "Γ", "least_direct_gap_eV": 6.94, "band_gap_with_spin_orbit_eV": 6.89}, "ground_state": {"method": "r²SCAN", "program": "dft", "energy_above_hull_meV_per_atom": 34, "band_gap_eV": 6.2, "magnetic_order": "none"}, "notes_on_the_results": {"notes": ["The gap with spin–orbit coupling is HSE06's, less the 0.05 eV that the coupling takes from the gap in r²SCAN on this structure."], "on_the_method": {"known_error": "In our tests on 19 halides to which it gave over 6 eV, HSE06 was 2 eV narrower than the measured gap on average."}}, "run_times": {"this_property": ["HSE06 single point with band energies (12 atoms, 25 k-points, bands at 4 k-points): 15 s on 16 vCPUs (Intel Xeon).", "r²SCAN+SOC single point with band energies (12 atoms, 49 k-points, with a search for the band edges over many further k-points): 11 s on 16 vCPUs (Intel Xeon).", "Together these used 6.9 vCPU-minutes.", "Of these, the runs added for a study of the band edges with spin–orbit coupling (methods run: r²SCAN+SOC) used 2.9 vCPU-minutes.", "A calculation may also rest on runs that weren't added for it."]}}